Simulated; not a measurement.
{"formula": "CuCr2O4", "space_group": "I4_1/amd", "property": "infrared spectrum", "method": {"name": "PBEsol+U (U = 2.8 eV on Cr and 7 eV on Cu), from the harmonic vibrations at Γ and the Born charges", "program": "dft", "known_error": "In our tests of r²SCAN on 200 measured infrared and Raman lines of 41 crystals, half of the frequencies were within 1.6% and nine in ten within 7%, soft ones worst, but no intensity was compared with a measurement; none of those tests was on a magnet or was in PBEsol+U."}, "notes": ["By symmetry, the optical modes are 2A1g + 3B1g + B2g + 4Eg, seen in Raman spectra alone; 4A2u + 6Eu, seen in infrared spectra alone; and 2A1u + A2g + 2B1u + 4B2u, seen in neither.", "Only a few kinds of bond are examined in naming a mode's motion, so it may also stretch others.", "The lines are at their harmonic, transverse frequencies. Stability away from Γ wasn't calculated. Intensities are areas, averaged over directions and for a mole of the formula as it's written. A relative one has the largest as 100, and is null where symmetry forbids the line. Brackets give the direction of the field that is absorbed. Only the main shares of the kinetic energy are given.", "The remaining notes are on the crystal's structure and ground state.", "r²SCAN binds monovalent Cu in oxides too weakly against divalent Cu and the metal, by about 0.1 eV for each Cu atom in our test against measurement. So it makes Cu₂O unstable against CuO and Cu, though the real one is stable.", "r²SCAN+U can choose the wrong magnetic order, or give one to a crystal that really has none."], "caution": "Some of these results are doubtful; see the notes after them.", "structure": {"origin_choice": 2, "cell": {"a": 6.034, "c": 7.817}, "sites": [["Cu", "4a", 0, 0.75, 0.125], ["Cr", "8d", 0, 0, 0.5], ["O", "16h", 0, 0.0357, 0.2483]], "relaxed_in": "r²SCAN+U (U = 1 eV on Cr)", "starting_structure": "a measured one from the Crystallography Open Database"}, "values": {"infrared_active_lines": 10, "strongest_line_cm-1": null}, "ground_state": {"method": "r²SCAN+U", "program": "dft", "energy_above_hull_meV_per_atom": 15, "magnetic_order": "ferrimagnetic"}, "notes_on_the_results": {"notes": ["In r²SCAN+U the gap is under 0.3 eV, so the crystal was relaxed again in PBEsol+U, with a U of 2.8 eV on Cr and 7 eV on Cu. These results are for that crystal, and the structure that is given is the one from which it began. The new cell is 0.1% smaller, and its gap on the k-mesh is 0.12 eV. In PBEsol+U the least direct gap is only 0.29 eV, under our limit of 0.3 eV, below which the response to a field may not be converged. So the spectrum's numbers are only as calculated, and none but the number of lines counts as a value.", "The second strongest line, at 494 cm⁻¹, is 96% as strong as the strongest, so a small error could make them change places.", "The Born charges, as means over directions and each element's atoms, are 2.94 for Cu, 2.29 for Cr and −1.88 for O. A line's dipole needn't follow from the mean Born charges, since their principal values run from 1.45 to 3.42 for Cr.", "The highest longitudinal wave lies at 593 cm⁻¹.", "The remaining notes are on the crystal's structure and ground state.", "The gap depends on the magnetic order: on the k-points of the final runs in r²SCAN+U, an order with opposed spins at +4.4 meV per Cu or Cr atom has a gap about 0.4 eV wider than the given order's.", "The crystal has moments on Cu, which has no U, and in our tests on such compounds so narrow a gap in r²SCAN+U was typically a seventh of HSE06's."]}, "run_times": {"this_property": ["PBEsol+U single point, 14 runs (14 atoms, spin-polarised): from 7 s (45 k-points, light settings) to 23 s (360 k-points) on 4 vCPUs (AMD EPYC), summing to 2.7 min.", "PBEsol+U search for the lowest filling of the orbitals, 2 runs (14 atoms, 16 k-points, spin-polarised, light settings): 5 to 30 s each on 4 vCPUs (AMD EPYC).", "PBEsol+U relaxation (14 atoms, 5×5×5 k-mesh, spin-polarised, 5 steps): 22 s on 4 vCPUs (AMD EPYC).", "PBEsol+U single point with band energies (14 atoms, 7×7×7 k-mesh, bands at 95 k-points, spin-polarised): 12 s on 16 vCPUs (AMD EPYC).", "PBEsol+U single point with band energies, 3 runs (14 atoms, 7×7×7 k-mesh, spin-polarised): from 20 s (bands at 15 k-points) to 23 s (bands at 32 k-points) on 4 vCPUs (AMD EPYC), summing to 63 s.", "PBEsol+U DFPT Γ-point phonons, permittivity and Born charges with their ground state (14 atoms, 7×7×7 k-mesh, 10×10×10 k-mesh for the field's response in a reduced basis, spin-polarised): 12 min on 16 vCPUs (AMD EPYC).", "Together these used 3.6 vCPU-hours."]}}